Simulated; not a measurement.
{"formula": "C8H11N7O5", "space_group": "P-1", "property": "orbital make-up of the electronic states", "method": {"name": "r²SCAN+rVV10, with Löwdin's projections of the states", "program": "our DFT code", "known_error": "In our tests on 61 crystals, our DFT code and VASP agreed within 0.05 eV on a centre and 1 point on a share nine times in ten, but another choice of orbitals often changes a share by 10 to 60% of itself, and typically moves a centre by 0.1 eV, or by 0.3 for an early metal's d and 0.7 for a metal's p."}, "notes": ["Our DFT code projects the states on free atoms' orbitals, made orthogonal by Löwdin's method, and our own script averages over energy, so counts and shares are approximate.", "A shell's centre is the mean energy of the middle 80% of its filled states, over all its element's atoms, and its marks are the means around their 10% and 90% points. Its count includes its share of the bonds, so a formally empty shell has one too.", "What a shell has below the lowest energy that is counted, as in the 2s bands of N, O and F, is left out, so its count can be short.", "Energies are from the valence-band top, and states are counted down to −12 eV. A shell may have gaps between its marks, so its centre is a mean and needn't be a level. Weight in a distant band can pull a mark far out, and the centre too.", "The shares of the highest filled and the lowest empty state are means over any states that are degenerate with them. Those within 0.3 eV can differ, since a flatter band nearby can outweigh that state.", "The rest of the states lies in shells that aren't named, such as most elements' outer s, or in no orbital, as between the atoms.", "The remaining notes are on the crystal's structure and ground state.", "In a crystal of molecules, the gap in r²SCAN+rVV10 was typically 35 to 45% narrower than by G₀W₀ in our tests."], "values": {"filled_shells": {"C 2p": {"electrons_per_atom": 2.6, "centre_eV": -4.74, "lower_mark_eV": -8.8, "upper_mark_eV": -0.6}, "H 1s": {"electrons_per_atom": 0.6, "centre_eV": -5.37, "lower_mark_eV": -9.4, "upper_mark_eV": -2.3}, "O 2p": {"electrons_per_atom": 4.4, "centre_eV": -3.22, "lower_mark_eV": -8.1, "upper_mark_eV": -0.7}, "N 2p": {"electrons_per_atom": 2.9, "centre_eV": -5.04, "lower_mark_eV": -9.1, "upper_mark_eV": -1.1}}, "shares_within_0.3_eV_of_the_valence_band_top_percent": {"C 2p": 52, "O 2p": 37, "N 2p": 6, "H 1s": 3, "the rest": 2}, "shares_within_0.3_eV_of_the_conduction_band_bottom_percent": {"O 2p": 51, "N 2p": 42, "C 2p": 4, "the rest": 3}, "shares_of_the_highest_filled_state_percent": {"O 2p": 67, "C 2p": 19, "N 2p": 6, "H 1s": 5, "the rest": 3}, "shares_of_the_lowest_empty_state_percent": {"O 2p": 50, "N 2p": 41, "C 2p": 5, "the rest": 3}}, "structure": {"cell": {"a": 6.444, "b": 9.093, "c": 10.234, "alpha": 94.89, "beta": 96.14, "gamma": 107.74}, "sites": [["C", "2i", 0.0154, 0.3337, 0.2792], ["C", "2i", 0.0557, 0.7851, 0.9253], ["C", "2i", 0.1282, 0.8114, 0.7212], ["C", "2i", 0.1543, 0.9212, 0.3438], ["C", "2i", 0.2235, 0.477, 0.1091], ["C", "2i", 0.3079, 0.0423, 0.8946], ["C", "2i", 0.3651, 0.1314, 0.4228], ["C", "2i", 0.4546, 0.4774, 0.1596], ["H", "2i", 0.0563, 0.8096, 0.0304], ["H", "2i", 0.0916, 0.4266, 0.3587], ["H", "2i", 0.1969, 0.8716, 0.6418], ["H", "2i", 0.1971, 0.4654, 0.0013], ["H", "2i", 0.1996, 0.5851, 0.1482], ["H", "2i", 0.238, 0.1221, 0.8465], ["H", "2i", 0.3117, 0.0643, 1.0009], ["H", "2i", 0.4734, 0.0597, 0.8701], ["H", "2i", 0.4316, 0.4204, 0.8717], ["H", "2i", 0.4671, 0.2696, 0.1735], ["H", "2i", 0.4803, 0.4904, 0.2679], ["O", "2i", 0.0389, 0.2959, 0.5718], ["O", "2i", 0.0508, 0.3036, 0.7852], ["O", "2i", 0.3902, 0.6233, 0.5293], ["O", "2i", 0.4978, 0.3423, 0.1072], ["O", "2i", 0.5165, 0.2427, 0.6335], ["N", "2i", 0.0111, 0.7634, 0.3286], ["N", "2i", 0.0577, 0.3475, 0.1511], ["N", "2i", 0.1708, 0.8827, 0.8494], ["N", "2i", 0.2177, 0.9928, 0.2386], ["N", "2i", 0.2417, 1.0016, 0.4619], ["N", "2i", 0.3568, 0.1322, 0.2911], ["N", "2i", 0.506, 0.26, 0.5153]], "relaxed_in": "r²SCAN+rVV10", "starting_structure": "a measured one from the Crystallography Open Database"}, "ground_state": {"method": "r²SCAN+rVV10", "program": "our DFT code", "energy_above_hull_meV_per_atom": 433, "magnetic_order": "none"}, "notes_on_the_results": {"notes": ["The remaining notes are on the crystal's structure and ground state.", "Its volume ends 9% smaller than in the measured structure from which it began. The calculation leaves out thermal and zero-point expansion."]}, "run_times": {"this_property": ["Our DFT code, r²SCAN+rVV10 single point with density of states (62 atoms, 36 k-points, 378-point k-mesh for the density of states): 4.4 min on 16 vCPUs (Intel Xeon)."]}}